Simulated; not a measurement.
{"formula": "HgHfGeO5", "space_group": "C2/c", "property": "electric field gradients and quadrupole couplings", "method": {"name": "r²SCAN", "program": "dft", "known_error": "These runs use's own PAW data, which differ from the ground state's."}, "notes": ["The gradients are for atoms at rest. Vzz is the tensor's principal value of largest size. A coupling is the size of eQVzz/h, for the isotope's tabulated quadrupole moment Q (Stone, IAEA, INDC(NDS)-0833, 2021). A site's number counts its element's sites in the structure's order.", "Spin–orbit coupling is left out, which can move the gradients at and beside Hg and Hf. In our tests it moved some heavy elements' by next to nothing, and Bi's in Bi₂Se₃ by over half.", "We haven't compared a gradient at Hg with measurement, so the known error doesn't cover it.", "The remaining notes are on the crystal's structure and ground state.", "The gap in r²SCAN is typically 20 to 30% too narrow, by our tests."], "caution": "Some of these results are doubtful; see the notes after them.", "values": {"sites": {"Hg": {"Vzz_1e21_V_per_m2": -38.9, "asymmetry": 0.71, "Vzz_axis": "along b (towards a neighbouring O)", "isotope": "201Hg", "quadrupole_coupling_size_MHz": 364, "highest_NQR_line_MHz": 197}, "Hf": {"Vzz_1e21_V_per_m2": 5.43, "asymmetry": 0.86, "isotope": "177Hf", "quadrupole_coupling_size_MHz": 443, "highest_NQR_line_MHz": 87.4}, "Ge": {"Vzz_1e21_V_per_m2": 4.76, "asymmetry": 0.36, "isotope": "73Ge", "quadrupole_coupling_size_MHz": 22.5, "highest_NQR_line_MHz": 3.72}, "O1": {"Vzz_1e21_V_per_m2": 9.09, "asymmetry": 0.37, "isotope": "17O", "quadrupole_coupling_size_MHz": 5.63, "highest_NQR_line_MHz": 1.65}, "O2": {"Vzz_1e21_V_per_m2": 8.43, "asymmetry": 0.07, "isotope": "17O", "quadrupole_coupling_size_MHz": 5.22, "highest_NQR_line_MHz": 1.56}, "O3": {"Vzz_1e21_V_per_m2": -7.56, "asymmetry": 0.9, "isotope": "17O", "quadrupole_coupling_size_MHz": 4.68, "highest_NQR_line_MHz": 1.26}}}, "structure": {"cell": {"a": 7.437, "b": 8.835, "c": 7.809, "beta": 117.03}, "sites": [["Hg", "4e", 0, 0.3201, 0.25], ["Hf", "4a", 0, 0, 0], ["Ge", "4e", 0, 0.6674, 0.25], ["O", "4e", 0, 0.0812, 0.25], ["O", "8f", 0.0623, 0.2193, 0.603], ["O", "8f", 0.1886, 0.4646, 0.8852]], "relaxed_in": "r²SCAN", "starting_structure": "a calculated one from the Alexandria database"}, "ground_state": {"method": "r²SCAN", "program": "dft", "energy_above_hull_meV_per_atom": 48, "magnetic_order": "none"}, "notes_on_the_results": {"notes": ["Where the asymmetry is near 1, Vzz's sign and axis say little."]}, "run_times": {"this_property": ["r²SCAN single point with electric field gradients (16 atoms, 175 k-points): 22 s on 4 vCPUs (Intel Xeon)."]}}